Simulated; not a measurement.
{"formula": "Tl2Se3", "space_group": "C2/c", "property": "band gap", "method": {"name": "HSE06, without phonons or spin–orbit coupling, but for the values that name the coupling", "program": "dft", "known_error": "In our tests on 150 semiconductors to which it gave 1 to 4 eV, HSE06 missed the measured gap by 0.3 eV on average, and was up to about 1 eV too narrow in ionic ones."}, "notes": ["HSE06's band edges were sought on its k-mesh, at points where the ground state's bands lie at or near their edges, and where its own levels pointed to a narrower gap. So a place that symmetry doesn't fix is usually taken from those bands, and is only rough.", "The change that spin–orbit coupling makes to the gap is from HSE06 made self-consistent with it.", "In our tests on 16 gaps under 4 eV, HSE06 with the coupling was 0.2 eV narrower than measured on average, and it can be 1 eV narrower in an ionic crystal.", "Coordinates of k are in the reciprocal axes of the conventional cell."], "caution": "The crystal's structure or ground state is in some doubt; see the notes after the results.", "values": {"band_gap_eV": 1.07, "gap_type": "indirect", "valence_top_at": "near k = (0.11, 0.45, 0)", "conduction_bottom_at": "near k = (0.28, 0, 0.18)", "least_direct_gap_eV": 1.29, "least_direct_gap_at": "near k = (0.28, 0, 0.18)", "band_gap_with_spin_orbit_eV": 0.98, "least_direct_gap_with_spin_orbit_eV": 1.16}, "structure": {"cell": {"a": 12.503, "b": 6.338, "c": 7.442, "beta": 110.74}, "sites": [["Tl", "8f", 0.1104, 0.1724, 0.4719], ["Se", "4e", 0, 0.644, 0.25], ["Se", "8f", 0.1869, 0.3373, 0.0648]], "relaxed_in": "r²SCAN+rVV10", "starting_structure": "a calculated one from the Materials Project"}, "ground_state": {"method": "r²SCAN+rVV10", "program": "dft", "energy_above_hull_meV_per_atom": 36, "band_gap_eV": 0.8, "band_gap_with_spin_orbit_eV": 0.72, "magnetic_order": "none"}, "notes_on_the_results": {"notes": ["The remaining notes are on the crystal's structure and ground state.", "Learned potentials relaxed some other structures of this formula and put them higher, and DFT didn't calculate them, so one may still be lower."]}, "run_times": {"this_property": ["HSE06 single point with band energies, 2 runs (10 atoms): 13 s (16 k-points, bands at 2 k-points) and 54 s (60 k-points, bands at 11 k-points) on 16 vCPUs (AMD EPYC).", "HSE06+SOC single point with band energies (10 atoms, 16 k-points, bands at 2 k-points): 2.4 min on 16 vCPUs (AMD EPYC).", "Together these used 56 vCPU-minutes."]}}